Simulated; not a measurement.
{"formula": "RbKPtS2", "space_group": "Imm2", "property": "band gap", "method": {"name": "HSE06, without phonons or spin–orbit coupling, but for the values that name the coupling", "program": "dft", "known_error": "In our tests on nine compounds of Pd, Pt or Ir without moments, none an oxide, fluoride or chloride, HSE06 missed the measured gap by 0.3 eV on average, either way."}, "notes": ["HSE06's band edges were sought on its k-mesh, at points where the ground state's bands lie at or near their edges, and where its own levels pointed to a narrower gap. So a place that symmetry doesn't fix is usually taken from those bands, and is only rough.", "The change that spin–orbit coupling makes to the gap is from HSE06 made self-consistent with it.", "Coordinates of k are in the reciprocal axes of the conventional cell."], "values": {"band_gap_eV": 2.41, "gap_type": "indirect", "valence_top_at": "Γ", "conduction_bottom_at": "near k = (0.26, 0.5, 0)", "least_direct_gap_eV": 3.09, "least_direct_gap_at": "near k = (0.2, 0.46, 0.06)", "band_gap_with_spin_orbit_eV": 2.42, "least_direct_gap_with_spin_orbit_eV": 3.01}, "structure": {"cell": {"a": 3.622, "b": 7.164, "c": 9.553}, "sites": [["Rb", "2a", 0, 0, 0], ["K", "2a", 0, 0, 0.3851], ["Pt", "2b", 0, 0.5, 0.1898], ["S", "4d", 0, 0.2137, 0.6904]], "relaxed_in": "r²SCAN+rVV10", "starting_structure": "a calculated one from the Open Quantum Materials Database"}, "ground_state": {"method": "r²SCAN+rVV10", "program": "dft", "energy_above_hull_meV_per_atom": 6, "band_gap_eV": 1.49, "band_gap_with_spin_orbit_eV": 1.49, "magnetic_order": "none"}, "run_times": {"this_property": ["HSE06 single point with band energies, 2 runs (5 atoms): 6 s (45 k-points, bands at 2 k-points) and 12 s (135 k-points, bands at 9 k-points) on 16 vCPUs (AMD EPYC).", "HSE06+SOC single point with band energies (5 atoms, 45 k-points, bands at 2 k-points): 52 s on 16 vCPUs (AMD EPYC).", "Together these used 19 vCPU-minutes."]}}